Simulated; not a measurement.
{"formula": "BaCu2SiS4", "space_group": "I222", "property": "Seebeck coefficient against doping and temperature", "of": {"carriers": "holes"}, "method": {"name": "Boltzmann equation at a constant relaxation time, on r²SCAN's bands with spin–orbit coupling", "program": "The DFT code and BoltzTraP2 26.3.1", "known_error": "In our only tests with gaps over 1 eV in r²SCAN, on three oxides and TiCoSb, whose gaps reach 2.2 eV, it fell short of all 14 measured coefficients, typically by a third."}, "notes": ["BoltzTraP2 interpolated the bands from 112 k-points that symmetry leaves distinct, and misses further points near the edges by about 1 meV.", "Each mass is that of one parabolic band with as many holes and the same conductivity or Seebeck coefficient.", "The values without an axis are for grains of all orientations side by side.", "While one sign of carrier conducts, the coefficient depends on how the relaxation time changes with energy, and not on its length. The second set of values has scattering in proportion to the density of states, which in doped crystals missed measurements by more, nearly always falling short, and sometimes had the wrong sign.", "The highest power factor is sought among the dopings of 10¹⁷ to 10²¹ per cm³ that give the coefficient the carriers' own sign, and leave the Fermi level within 0.5 eV of the gap.", "Doping only moves the Fermi level in the static crystal's bands, which is crude at 10²¹ per cm³. Phonon drag and polarons are left out, and whether the crystal can be so doped or so heated isn't calculated.", "The remaining notes are on the crystal's structure and ground state.", "r²SCAN puts Cu's and Ag's filled d levels too high, so such a compound's gap is typically 0.6 to 1.1 eV too narrow, and can close."], "values": {"net_doping_per_cm3": [1e+18, 1e+19, 1e+20, 1e+21], "seebeck_coefficient_microvolt_per_K": {"300 K": [438, 245, 88, 21], "600 K": [531, 335, 154, 43], "900 K": [587, 390, 202, 64]}, "seebeck_coefficient_with_scattering_by_density_of_states_microvolt_per_K": {"300 K": [385, 196, 53, -5], "600 K": [474, 278, 103, -7], "900 K": [525, 328, 142, -1]}, "seebeck_coefficient_by_axis_microvolt_per_K": {"a": {"300 K": [441, 248, 92, 25], "600 K": [537, 341, 161, 51], "900 K": [595, 398, 211, 73]}, "b": {"300 K": [438, 245, 88, 18], "600 K": [530, 334, 153, 36], "900 K": [584, 387, 198, 53]}, "c": {"300 K": [436, 243, 86, 22], "600 K": [528, 331, 151, 46], "900 K": [584, 387, 200, 70]}}, "conductivity_over_relaxation_time_1e18_per_ohm_m_s": {"300 K": [0.043, 0.42, 3.9, 24], "600 K": [0.039, 0.39, 3.6, 23], "900 K": [0.035, 0.35, 3.3, 21]}, "conductivity_over_relaxation_time_by_axis_1e18_per_ohm_m_s": {"a": {"300 K": [0.027, 0.27, 2.5, 19], "600 K": [0.025, 0.25, 2.4, 18], "900 K": [0.024, 0.23, 2.3, 17]}, "b": {"300 K": [0.058, 0.57, 5.2, 31], "600 K": [0.052, 0.52, 4.9, 29], "900 K": [0.047, 0.46, 4.4, 27]}, "c": {"300 K": [0.044, 0.43, 3.9, 23], "600 K": [0.039, 0.39, 3.6, 22], "900 K": [0.035, 0.34, 3.2, 21]}}, "undoped_seebeck_coefficient_microvolt_per_K": {"900 K": -194}, "undoped_seebeck_coefficient_with_scattering_by_density_of_states_microvolt_per_K": {"900 K": -358}, "undoped_seebeck_coefficient_by_axis_microvolt_per_K": {"a": {"900 K": -370}, "b": {"900 K": 133}, "c": {"900 K": -324}}, "undoped_conductivity_over_relaxation_time_1e18_per_ohm_m_s": {"900 K": 0.0008}, "undoped_conductivity_over_relaxation_time_by_axis_1e18_per_ohm_m_s": {"a": {"900 K": 0.00069}, "b": {"900 K": 0.00076}, "c": {"900 K": 0.00096}}, "undoped_carriers_of_each_sign_per_cm3": {"900 K": 9000000000000000.0}, "fermi_level_below_the_valence_band_top_eV": {"300 K": [-0.07, 0.0, 0.11, 0.42], "600 K": [-0.19, -0.07, 0.08, 0.4], "900 K": [-0.34, -0.16, 0.04, 0.38]}, "conductivity_mass_in_electron_masses": {"300 K": [0.66, 0.67, 0.72, 1.2], "600 K": [0.72, 0.73, 0.78, 1.2], "900 K": [0.81, 0.81, 0.86, 1.3]}, "seebeck_mass_in_electron_masses": {"300 K": [0.65, 0.65, 0.67, 0.71], "600 K": [0.67, 0.67, 0.68, 0.72], "900 K": [0.69, 0.69, 0.7, 0.73]}, "highest_power_factor_over_relaxation_time_1e10_W_per_m_K2_s": {"300 K": 3.3, "600 K": 8.7, "900 K": 14}, "doping_at_that_power_factor_per_cm3": {"300 K": 4e+19, "600 K": 1e+20, "900 K": 2e+20}, "seebeck_coefficient_at_that_power_factor_microvolt_per_K": {"300 K": 137, "600 K": 142, "900 K": 152}, "gap_of_these_bands_eV": 1.38}, "structure": {"cell": {"a": 6.107, "b": 7.279, "c": 8.046}, "sites": [["Ba", "2a", 0, 0, 0], ["Cu", "4j", 0, 0.5, 0.1627], ["Si", "2c", 0, 0, 0.5], ["S", "8k", 0.2029, 0.1678, 0.6554]], "relaxed_in": "r²SCAN", "starting_structure": "a calculated one, made by putting other elements into a structure from the Materials Project or the Crystallography Open Database and relaxing it with the learned potential PET-OMat"}, "ground_state": {"method": "r²SCAN", "program": "dft", "energy_above_hull_meV_per_atom": 39, "magnetic_order": "none"}, "notes_on_the_results": {"notes": ["The bands have a gap of 1.38 eV, against a gap of 1.38 eV without spin–orbit coupling.", "Within 0.3 eV of their top, the valence bands have maxima at the zone-boundary point k = (0, 0, 1) (one valley). Here k is in the reciprocal axes of the conventional cell. Valleys with a barrier of under 15 meV between them count as one.", "The undoped values hang on the gap, and the coefficient above all on the assumption that electrons and holes have the same relaxation time. At 900 K they hold only for a perfect crystal, since a real one's defects can outnumber so few carriers. At 300 and 600 K the gap is too wide for the sums to give them."]}, "run_times": {"this_property": ["r²SCAN+SOC single point with band energies, 3 runs (8 atoms, 4×4×4 k-mesh): from 9 s (bands at 31 k-points) to 14 s (bands at 46 k-points) on 16 vCPUs (AMD EPYC), summing to 33 s.", "BoltzTraP2, band interpolation and Boltzmann transport (8 atoms, 8 bands, 112 irreducible k-points): 6 s on 4 vCPUs (AMD EPYC).", "BoltzTraP2, band interpolation and search for valleys (8 atoms, 8 bands, 112 irreducible k-points): 3 s on 4 vCPUs (AMD EPYC).", "Together these used 9.4 vCPU-minutes."]}}